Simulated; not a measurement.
{"formula": "Hf2ZnN", "space_group": "Cmcm", "property": "optical response and colour of a metal", "method": {"name": "r²SCAN", "program": "dft", "known_error": "In our tests on 21 metals, its reflectance near 633 nm missed the measured one by 4 percentage points in the median, but by 19 to 28 in copper, TiN and AuAl₂, and in an earlier test by 38 in VN."}, "notes": ["The spectrum is that of independent particles, without local fields or spin–orbit coupling. The free electrons' damping isn't calculated, but taken as 0.1 eV. The transitions between bands are smeared by 0.1 eV, and their lifetimes, which would smooth peaks and dips, are left out.", "A reflectance is a flat surface's at normal incidence, and the colour is that of its mirror reflection in daylight. They and ε are means over polarisations. The film is free-standing and has that mean ε, and the sunlight is AM1.5G. The sphere is far smaller than the wavelength, and a value for a range is a mean over photon energy.", "The lowest plasmon is taken as the first energy at which ε₁ rises through zero with an ε₂ under 2, or under 5 if that zero is sharp. The strongest peak of energy loss can lie far higher. Over 8 eV ε₁ often grazes zero, so the plasmon can be many eV wide, and another zero could have counted. Its energy hasn't been tested against measurement."], "values": {"unscreened_plasma_energy_of_free_electrons_eV": 3.52, "least_unscreened_plasma_energy_over_polarisations_eV": 2.76, "polarisation_of_plasmon_and_onset": "along a", "lowest_plasmon_eV": 16.09, "interband_onset_eV": null, "reflectance_percent": {"450 nm": 50, "550 nm": 54, "633 nm": 53, "650 nm": 53}, "permittivity_at_633_nm": {"ε1": 3.7, "ε2": 22}, "interband_ε2": {"0.5 eV": 29, "0.75 eV": 35, "1 eV": 33, "1.25 eV": 27, "1.5 eV": 21, "2 eV": 22, "3 eV": 15, "5 eV": 6.2}, "colour_CIELAB": {"L*": 78, "a*": -1, "b*": 3, "C*": 3}, "sunlight_absorbed_by_an_opaque_piece_percent": 45, "daylight_through_a_10_nm_film_percent": 22, "width_of_hyperbolic_range_eV": 0.0, "absorption_of_a_small_sphere_in_water_um2_per_um3": {"400 to 700 nm": 15, "700 to 1350 nm": 5.3}, "mean_interband_ε2_from_800_to_2500_nm": 30}, "structure": {"cell": {"a": 3.227, "b": 16.951, "c": 4.376}, "sites": [["Hf", "4c", 0, 0.1068, 0.25], ["Hf", "4c", 0, 0.2915, 0.25], ["Zn", "4c", 0, 0.4611, 0.25], ["N", "4c", 0, 0.6984, 0.25]], "relaxed_in": "r²SCAN", "starting_structure": "a calculated one from the Alexandria database"}, "ground_state": {"method": "r²SCAN", "program": "dft", "energy_above_hull_meV_per_atom": 41, "magnetic_order": "none"}, "notes_on_the_results": {"notes": ["The free electrons' plasma energy is 3.52 eV (4.7 along a, 2.8 along b and 2.8 along c). The plasmon is given for light polarised along a, where the crystal conducts best. That polarisation's ε₁ first rises through zero at 1.69 eV, but with an ε₂ of 18 that is too damped to count as a plasmon. The lowest zero that is sharp, or has little loss, is the plasmon at 16.09 eV.", "Up to 8 eV, the mean ε₂ of the transitions between bands has a local peak of 35 at 0.7 eV. For light polarised along a, the ε₂ of the transitions between bands is already over 1 at 0.3 eV, the lowest energy that is looked at, so no onset is given. A clear window, in which it stays under 1 just above the plasmon, is looked for only where the plasmon lies under 5 eV.", "At 633 nm, by axis, ε is −0.47 + 19i along a, 2.2 + 24i along b and 9.5 + 23i along c. Depending on the polarisation, it reflects 53% along a, 55% along b and 52% along c, a contrast of 3 points.", "The absorption of a small sphere of it in water has no strong, clear peak between 0.5 and 5 eV, but rises to 54 μm² per μm³ by 5 eV. The sphere's plasmon needs ε₁ near −3.5 and a small ε₂.", "From 5.80 eV to 7.38 eV, ε₁ is negative for one polarisation and positive for another, and that is the widest of several such stretches. But to count as hyperbolic it has to be larger in size than ε₂ in both, and no such range is 0.05 eV wide. Within that stretch it comes nearest at 6.94 eV, where ε is 0.29 + 8.8i along a, 2.3 + 7.4i along b and −2.0 + 6.4i along c."]}, "run_times": {"this_property": ["r²SCAN single point with independent-particle optics (8 atoms, 560 k-points, 57 empty bands): 47 min on 4 vCPUs (AMD EPYC)."]}}